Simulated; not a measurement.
{"formula": "HfTi6Sn4", "space_group": "R-3m", "property": "plasma frequency and Fermi velocity", "method": {"name": "r²SCAN", "program": "The DFT code and BoltzTraP2 26.3.1", "known_error": "In our tests on 28 metals, its plasma frequencies missed the measured ones by 13% in the median and were mostly too high, most of all in the magnets Fe and FeSn, at 1.7 and 2.6 times the measured."}, "notes": ["BoltzTraP2 interpolated the bands from 981 irreducible k-points. The sums over the Fermi surface are at 300 K, without spin–orbit coupling. The plasma frequency is Drude's, unscreened. All electrons are taken to have one mean free path λ, which isn't calculated. Correlations that make electrons heavier are left out.", "These are the figures of the magnetic order that is given, and can change much with that order.", "The remaining notes are on the crystal's structure and ground state.", "r²SCAN can give a metal moments that are too large, or that the real one lacks, and can choose the wrong order."], "caution": "The crystal's structure or ground state is in some doubt; see the notes after the results.", "values": {"plasma_frequency_eV": 1.8, "rms_fermi_velocity_1e5_m_per_s": 1.99, "resistivity_times_mean_free_path_1e-16_ohm_m2": 34.2, "lowest_plasma_frequency_eV": 0.89, "highest_plasma_frequency_eV": 2.12, "resistivity_times_mean_free_path_along_best_axis_1e-16_ohm_m2": 26.0, "resistivity_times_mean_free_path_along_worst_axis_1e-16_ohm_m2": 93.0}, "structure": {"cell": {"a": 5.727, "c": 22.515}, "sites": [["Hf", "3a", 0, 0, 0], ["Ti", "18h", 0.1622, 0.8378, 0.439], ["Sn", "6c", 0, 0, 0.1259], ["Sn", "6c", 0, 0, 0.332]], "relaxed_in": "r²SCAN", "starting_structure": "a calculated one from the Open Quantum Materials Database"}, "ground_state": {"method": "r²SCAN", "program": "dft", "energy_above_hull_meV_per_atom": 14, "magnetic_order": "antiferromagnetic", "kind_of_order_is_decided_in_this_method": false}, "notes_on_the_results": {"notes": ["The plasma frequency is 2.12 eV in the ab plane and 0.89 along c, with a root mean square of 1.80. On their own k-mesh, these sums have 0.61 states per eV and atom at the Fermi level.", "The resistivity times λ is 26.0 × 10⁻¹⁶ Ω m² in the ab plane and 93.0 along c, with a harmonic mean of 34.2.", "The remaining notes are on the crystal's structure and ground state.", "The magnetic order is undecided, since the lowest states are too close to rank with confidence."]}, "run_times": {"this_property": ["r²SCAN single point with band energies, 10 runs (22 atoms, 392 k-points, spin-polarised): from 48 s (bands at 21 k-points) to 5.5 min (bands at 494 k-points) on 16 vCPUs (AMD EPYC), summing to 29 min.", "BoltzTraP2, band interpolation and Boltzmann transport, 5 runs (22 atoms, 26 bands): from 4 s (21 irreducible k-points) to 12 s (981 irreducible k-points) on 4 vCPUs, summing to 31 s.", "Together these used 7.9 vCPU-hours."]}}